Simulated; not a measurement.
{"formula": "ZrTa2Pd9", "space_group": "I4/mmm", "property": "Bader charges", "method": {"name": "r²SCAN, with Bader's analysis of the density", "program": "our DFT code", "known_error": "In our tests on over 100 crystals, our DFT code's and VASP's mean charges of an element differed by 0.01 e in the median, and by about 0.3 e at most, in perchlorates, where our DFT code's match a calculation with all the electrons."}, "notes": ["Sites are numbered by element in the order of the structure's list, and are given only where an element's atoms differ by 0.05 e or more.", "A Bader charge is not an oxidation state: in a salt it's usually smaller, and in an alloy it also counts how the atoms share the space.", "Our own script averages the atoms' charges, and gives any maximum of the density on a bond between two like atoms of a non-metal or metalloid to those atoms.", "Electrons between the atoms, as in an electride, count as an atom's unless the density has a maximum there.", "The values leave out spin–orbit coupling."], "structure": {"cell": {"a": 3.923, "c": 24.155}, "sites": [["Zr", "2a", 0, 0, 0], ["Ta", "4e", 0, 0, 0.333], ["Pd", "2b", 0, 0, 0.5], ["Pd", "4d", 0, 0.5, 0.25], ["Pd", "4e", 0, 0, 0.1685], ["Pd", "8g", 0, 0.5, 0.0869]], "relaxed_in": "r²SCAN", "starting_structure": "a calculated one, made by putting other elements into a structure from the Materials Project or the Crystallography Open Database and relaxing it with the learned potential PET-OMat"}, "values": {"mean_charges_e": {"Zr": 1.79, "Ta": 1.6, "Pd": -0.55}, "charges_of_unlike_sites_e": {"Pd1": -0.67, "Pd2": -0.51, "Pd3": -0.52, "Pd4": -0.56}, "mean_basin_volumes_Å3": {"Zr": 12.6, "Ta": 13.1, "Pd": 16.3}}, "ground_state": {"method": "r²SCAN", "program": "our DFT code", "energy_above_hull_meV_per_atom": 14, "magnetic_order": "none"}, "run_times": {"this_property": ["Our DFT code, r²SCAN single point with Bader charges (12 atoms, 484 k-points): 41 s on 4 vCPUs (AMD EPYC)."]}}